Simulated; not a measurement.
{"formula": "CuFeIrO6", "space_group": "C2/c", "property": "altermagnetism and spin splitting", "method": {"name": "r²SCAN+U (U = 3 eV on Cu and 2.5 eV on Fe)", "program": "dft", "known_error": "Its classing of a given order agreed with a second analysis for all 137 antiferromagnets in our tests, so it is as sure as the calculated order and structure."}, "notes": ["These values belong to the calculated collinear order, which may well not be the real one, and another order would have others.", "In the calculated order, spins are opposed in all of the Fe–Ir pairs at 2.86 Å and in none at 2.91 Å. The real crystal's pattern can be another.", "The values leave out spin–orbit coupling.", "The remaining notes are on the crystal's structure and ground state.", "A non-collinear magnetic order, of which none was calculated, may be lower.", "The ground state's band edges weren't searched for again with spin–orbit coupling, so its gap with that may be too wide. The ground state's two gaps alone don't show whether spin–orbit coupling has inverted the bands.", "The magnetic orders were compared without spin–orbit coupling, which is strong on Ir, and can change which is lowest.", "r²SCAN+U can choose the wrong magnetic order, or give one to a crystal that really has none.", "Where Cu is beyond divalent, the gap and the moments can be false: r²SCAN with a U gave both to LaCuO₃, whose films are paramagnetic metals (Wang et al., arXiv:2504.07369, 2025).", "With a U, an order of the d orbitals can distort a crystal far more than it really does."], "caution": "The crystal's structure or ground state is in some doubt; see the notes after the results.", "values": {"is_altermagnet": false, "largest_spin_moment_within_a_sphere_μB": 3.43, "best_other_order_less_best_altermagnet_meV_per_magnetic_atom": -10}, "structure": {"cell": {"a": 5.174, "b": 8.391, "c": 8.71, "beta": 92.83}, "sites": [["Cu", "4a", 0, 0, 0], ["Fe", "4e", 0, 0.3326, 0.25], ["Ir", "4e", 0, 0.6729, 0.25], ["O", "8f", 0.1269, 0.5, 0.1318], ["O", "8f", 0.1551, 0.1679, 0.6269], ["O", "8f", 0.1691, 0.176, 0.1347]], "relaxed_in": "r²SCAN+U (U = 3 eV on Cu and 2.5 eV on Fe)", "starting_structure": "a calculated one from the Alexandria database"}, "ground_state": {"method": "r²SCAN+U", "program": "dft", "energy_above_hull_meV_per_atom": 131, "magnetic_order": "antiferromagnetic", "kind_of_order_is_decided_in_this_method": false}, "notes_on_the_results": {"notes": ["It isn't an altermagnet, since a translation takes one spin's atoms to the other's, which makes the two spins' bands the same at every k-point. Of the orders that were searched, the best altermagnet lies 10 meV per Cu or Fe or Ir atom higher. That compares the best order of each sort on the structure and k-points of the search's rougher runs, and so leaves out what each gains by relaxing.", "The remaining notes are on the crystal's structure and ground state.", "The crystal's relaxation began in space group P-31c with 18 atoms in the primitive cell, and didn't keep that symmetry.", "The magnetic order is undecided, since the runs disagree on how the lowest states rank.", "Against the structure on which the magnetic orders were first compared, the lowest one's relaxation strains the crystal by up to 2.6% and shifts atoms by up to 0.09 Å.", "The crystal has moments on Ir, which has no U, and in our tests on such compounds so narrow a gap in r²SCAN+U was typically a seventh of HSE06's."]}}